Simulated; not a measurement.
{"material": "amorphous Ta₂O₅", "defect": "S in place of O", "method": "These results are calculated by density functional theory, in the hybrid HSE06 unless a key names another functional. The film is modelled by 6 periodic cells, with no surface, which were chosen from 8 for a low energy and a wide gap. First the learned potential PET-MAD-S 1.6 quenched them from the melt at about 70 K/ps, with springs to keep hot anions from pairing. r²SCAN then aged each by keeping whichever of over 100 local disturbances lowered it, and r²SCAN+rVV10 relaxed it to zero stress. Plain r²SCAN then relaxed its atoms once more. Each site is a random O atom of a cell. The film only relaxes about the defect, and isn't melted or annealed with it, so an impurity that was there during growth may be bonded otherwise. Our plane-wave PAW DFT code relaxed each charge at fixed volume and spin, first in r²SCAN (500 eV) from distorted starts and from the neighbouring charges' structures, and then in HSE06 (450 eV) from the best of those, at Γ. Spin–orbit coupling and zero-point motion are left out. Charged cells have Kumagai and Oba's correction, and vertical levels that of Gake et al., both in our own code, with the film's dielectric constants from perturbation theory in r²SCAN, at Γ in one to three of its cells.", "known_error": "In our tests, mostly on vacancies, H and main-group guests in oxides and nitrides, a site's thermodynamic level in HSE06 moved by 0.05 eV in VASP at the same structures (root mean square), by 0.2 in a cell four times as large, and by 0.2 with 60% more starts, which moved a mean of six sites by 0.1. Most hardly moved, and a few by 1 eV or more. Those starts moved HSE06's vertical levels by 0.4 eV, and formation energies in both HSE06 and r²SCAN by 0.2, apart from two sites in Si₃N₄. Where we compared them, HSE06's gaps of such cells lay from about 1.5 eV under measured ones (SiO₂ and AlN) to about 1 over (Nb₂O₅), so whether a level near an edge is in a real film's gap isn't settled.", "check_against_measurements": "In HSE06, eleven vertical levels in amorphous oxides were 0.9 eV from measured absorption, photoemission and detrapping energies (root mean square), which misses our bar of 0.6, though an absorption also has the attraction that these leave out. The error in a change was 1.2 eV, against 2.1 for predicting none. HSE06's thermodynamic levels in two silicate glasses failed against redox potentials in melts: under 80% of pairs were in order, and changes were worse than predicting none. A melt compensates each charge and these cells don't, and the errors follow the defect's charge, by about 1 eV for each unit.", "definitions": "A level is the Fermi level at which two relaxed charges are equal in energy, whatever barrier lies between them. A vertical level keeps the atoms of its first charge, and has no attraction between electron and hole. Each method's edges are its own highest filled and lowest empty levels of the same cell with nothing added. They can be tail states, and they and the film's own traps can lie on the miscoordinated atoms that a fast quench leaves. U is the level at which a charge gains an electron less that at which it loses one. It is given only at sites where every carrier is on or beside the defect, so its mean needn't be the difference of the mean levels. A carrier counts as spread if under about half of it lies in a sphere of 15 atoms' volume. So small a cell can't hold a shallow, hydrogen-like state. A state with no unpaired electron is spin-restricted. Each method has its own state of each charge, which is the lowest that it found, except that one with a spread carrier has to be 0.7 eV lower to count, and one with a carrier trapped elsewhere 0.5 eV. Charges that weren't tried can be lower, as the film itself can trap further carriers. A bond is any contact within 0.45 Å of the covalent radii's sum that no third atom bridges at over 80°. Formation energies have the Fermi level at the method's own valence edge, and exchange atoms with orthorhombic S₈ and O₂ molecules. They leave out what the glass itself gained, where undoing the defect shows a gain.", "charges_tried": ["+2", "+1", "0", "−1"], "sites": 6, "levels": [{"charges": "+2/+1", "above_valence_edge_in_hse06_ev": {"mean": 2.77, "standard_deviation": 0.35, "sites": 6}, "below_conduction_edge_in_hse06_ev": {"mean": 2.11, "standard_deviation": 0.37, "sites": 6}, "above_valence_edge_by_site_in_hse06_ev": [2.54, 2.69, 3.18, 2.83, 3.14, 2.26], "above_valence_edge_in_r2scan_ev": {"mean": 1.87, "standard_deviation": 0.35, "sites": 6}}, {"charges": "+1/0", "above_valence_edge_in_hse06_ev": {"mean": 1.9, "standard_deviation": 0.26, "sites": 6}, "below_conduction_edge_in_hse06_ev": {"mean": 2.99, "standard_deviation": 0.34, "sites": 6}, "above_valence_edge_by_site_in_hse06_ev": [1.89, 1.84, 2.14, 1.45, 2.19, 1.88], "above_valence_edge_in_r2scan_ev": {"mean": 1.17, "standard_deviation": 0.26, "sites": 6}}, {"charges": "0/−1", "above_valence_edge_in_hse06_ev": {"mean": 4.48, "standard_deviation": 0.14, "sites": 6}, "below_conduction_edge_in_hse06_ev": {"mean": 0.41, "standard_deviation": 0.12, "sites": 6}, "above_valence_edge_by_site_in_hse06_ev": [4.43, 4.46, 4.55, 4.7, 4.28, 4.44], "above_valence_edge_where_all_carriers_are_on_or_beside_the_defect_in_hse06_ev": {"mean": 4.48, "standard_deviation": 0.16, "sites": 5}, "above_valence_edge_in_r2scan_ev": {"mean": 3.67, "standard_deviation": 0.12, "sites": 6}, "notes_on_hse06": ["At 5 of the 6 sites the spin changes on the atoms beside the S, and hardly on the S itself.", "At 1 of the 6 sites a carrier lies mainly on the film's atoms beyond the defect's first neighbours at charge −1, in a trap that the film has anyway or that the defect made."]}, {"charges": "+2/0", "above_valence_edge_in_hse06_ev": {"mean": 2.34, "standard_deviation": 0.26, "sites": 6}, "below_conduction_edge_in_hse06_ev": {"mean": 2.55, "standard_deviation": 0.31, "sites": 6}, "above_valence_edge_by_site_in_hse06_ev": [2.22, 2.26, 2.66, 2.14, 2.66, 2.07], "above_valence_edge_in_r2scan_ev": {"mean": 1.52, "standard_deviation": 0.25, "sites": 6}}], "vertical_levels": [{"from_charge": "+1", "to_charge": "+2", "above_valence_edge_in_hse06_ev": {"mean": 0.17, "standard_deviation": 0.22, "sites": 3}, "below_conduction_edge_in_hse06_ev": {"mean": 4.67, "standard_deviation": 0.27, "sites": 3}, "above_valence_edge_by_site_in_hse06_ev": [null, 0.07, 0.43, null, null, 0.02], "notes_on_hse06": ["At 3 of the 6 sites there is no value, as a carrier lay away from the defect, the orbital nearest the gap wasn't the defect's, the changed state wasn't found on it, or a calculation failed. The mean leaves such sites out."]}, {"from_charge": "+1", "to_charge": "0", "above_valence_edge_in_hse06_ev": {"mean": 3.1, "standard_deviation": 0.34, "sites": 6}, "below_conduction_edge_in_hse06_ev": {"mean": 1.78, "standard_deviation": 0.41, "sites": 6}, "above_valence_edge_by_site_in_hse06_ev": [3.0, 2.95, 3.6, 2.6, 3.19, 3.27]}, {"from_charge": "0", "to_charge": "+1", "above_valence_edge_in_hse06_ev": {"mean": 0.74, "standard_deviation": 0.26, "sites": 6}, "below_conduction_edge_in_hse06_ev": {"mean": 4.14, "standard_deviation": 0.3, "sites": 6}, "above_valence_edge_by_site_in_hse06_ev": [0.82, 0.81, 0.54, 0.44, 1.17, 0.67]}, {"from_charge": "−1", "to_charge": "0", "above_valence_edge_in_hse06_ev": {"mean": 3.6, "standard_deviation": 0.31, "sites": 5}, "below_conduction_edge_in_hse06_ev": {"mean": 1.3, "standard_deviation": 0.27, "sites": 5}, "above_valence_edge_by_site_in_hse06_ev": [3.31, null, 3.7, 4.01, 3.26, 3.7], "notes_on_hse06": ["At 1 of the 6 sites there is no value, as a carrier lay away from the defect, the orbital nearest the gap wasn't the defect's, the changed state wasn't found on it, or a calculation failed. The mean leaves such sites out."]}], "u_by_charge_in_hse06_ev": {"+1": {"mean": -0.87, "standard_deviation": 0.34, "sites": 6}, "0": {"mean": 2.57, "standard_deviation": 0.42, "sites": 5}}, "states_in_hse06": [{"charge": "+2", "sites_by_where_its_carriers_lie": {"on or beside the defect": 6}, "sites_where_it_is_the_lowest_of_the_charges_tried_somewhere_in_the_gap": 6, "sites_by_unpaired_electrons": {"0": 6}, "sites_with_a_new_bond_between_anions": {"O–S": 6}, "bonds_of_the_added_S": {"Ta": {"mean_number": 1.5, "mean_length_angstrom": 2.64}, "O": {"mean_number": 1.0, "mean_length_angstrom": 1.69}}, "formation_energy_in_r2scan_ev": {"mean": 0.27, "standard_deviation": 0.41, "sites": 6}}, {"charge": "+1", "sites_by_where_its_carriers_lie": {"on or beside the defect": 6}, "sites_where_it_is_the_lowest_of_the_charges_tried_somewhere_in_the_gap": 0, "sites_by_unpaired_electrons": {"1": 6}, "sites_by_element_with_most_spin": {"S": 6}, "spin_on_the_added_S_where_the_state_has_unpaired_electrons": {"mean": 0.79, "standard_deviation": 0.08, "sites": 6}, "bonds_of_the_added_S": {"Ta": {"mean_number": 2.3, "mean_length_angstrom": 2.57}}, "formation_energy_in_r2scan_ev": {"mean": 2.14, "standard_deviation": 0.18, "sites": 6}}, {"charge": "0", "sites_where_it_is_the_lowest_of_the_charges_tried_somewhere_in_the_gap": 6, "sites_by_unpaired_electrons": {"0": 6}, "bonds_of_the_added_S": {"Ta": {"mean_number": 2.5, "mean_length_angstrom": 2.46}}, "formation_energy_in_r2scan_ev": {"mean": 3.31, "standard_deviation": 0.23, "sites": 6}}, {"charge": "−1", "sites_by_where_its_carriers_lie": {"on or beside the defect": 5, "some trapped elsewhere in the film": 1}, "sites_where_it_is_the_lowest_of_the_charges_tried_somewhere_in_the_gap": 6, "sites_by_unpaired_electrons": {"1": 6}, "sites_by_element_with_most_spin": {"Ta": 6}, "the_guests_spin_and_bonds_are_of": "the 5 of these sites with no carrier elsewhere", "spin_on_the_added_S_where_the_state_has_unpaired_electrons": {"mean": 0.04, "standard_deviation": 0.02, "sites": 5}, "bonds_of_the_added_S": {"Ta": {"mean_number": 2.4, "mean_length_angstrom": 2.42}}, "formation_energy_in_r2scan_ev": {"mean": 6.97, "standard_deviation": 0.24, "sites": 6}}], "film": {"cells": 6, "atoms_in_a_cell": {"O": 75, "Ta": 30}, "atoms_of_all_its_cells_by_number_of_bonds_in_r2scan": {"O": {"2": 305, "3": 144, "4": 1}, "Ta": {"4": 2, "5": 50, "6": 109, "7": 18, "8": 1}}, "density_in_r2scan_rvv10_g_per_cm3": 7.66, "static_dielectric_constant_in_r2scan": 22.49, "electronic_dielectric_constant_in_r2scan": 4.44, "gap_in_hse06_ev": 4.88, "gap_in_r2scan_ev": 3.78, "cells_found_to_trap_one_hole_stably_with_nothing_added_in_hse06": "6 of 6", "level_of_that_hole_above_valence_edge_in_hse06_ev": {"mean": 1.01, "standard_deviation": 0.08, "sites": 6}, "cells_found_to_trap_one_electron_stably_with_nothing_added_in_hse06": "6 of 6", "level_of_that_electron_above_valence_edge_in_hse06_ev": {"mean": 4.6, "standard_deviation": 0.14, "sites": 6}}, "run_times": ["a batch of r²SCAN relaxations in our DFT code, 112 runs (105 atoms): 13 to 756 s each on 16 vCPUs (AMD EPYC, Intel Xeon).", "a batch of HSE06 relaxations in our DFT code, 37 runs (2 to 105 atoms): 22 to 737 s each on 16 vCPUs (AMD EPYC).", "a batch of HSE06 single points in our DFT code, 6 runs (105 atoms): 157 to 467 s each on 16 vCPUs (AMD EPYC, Intel Xeon)."]}